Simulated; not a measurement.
{"formula": "CuPdPtS4", "space_group": "Imma", "property": "Bader charges", "method": {"name": "r²SCAN, with Bader's analysis of the density", "program": "our DFT code", "known_error": "In our tests on over 100 crystals, our DFT code's and VASP's mean charges of an element differed by 0.01 e in the median, and by about 0.3 e at most, in perchlorates, where our DFT code's match a calculation with all the electrons."}, "notes": ["A Bader charge is not an oxidation state: in a salt it's usually smaller, and in an alloy it also counts how the atoms share the space.", "Our own script averages the atoms' charges, and gives any maximum of the density on a bond between two like atoms of a non-metal or metalloid to those atoms.", "Electrons between the atoms, as in an electride, count as an atom's unless the density has a maximum there.", "The values leave out spin–orbit coupling."], "caution": "The crystal's structure or ground state is in some doubt; see the notes after the results.", "structure": {"cell": {"a": 6.851, "b": 7.045, "c": 10.285}, "sites": [["Cu", "4e", 0, 0.25, 0.6436], ["Pd", "4c", 0.25, 0.25, 0.25], ["Pt", "4a", 0, 0, 0], ["S", "8h", 0, 0.0163, 0.2315], ["S", "8i", 0.237, 0.25, -0.0008]], "relaxed_in": "r²SCAN", "starting_structure": "a calculated one from the Alexandria database"}, "values": {"mean_charges_e": {"Cu": 0.6, "Pd": 0.55, "Pt": 0.56, "S": -0.43}, "mean_basin_volumes_Å3": {"Cu": 14.2, "Pd": 14.6, "Pt": 15.5, "S": 20.0}}, "ground_state": {"method": "r²SCAN", "program": "our DFT code", "energy_above_hull_meV_per_atom": 32, "magnetic_order": "antiferromagnetic"}, "notes_on_the_results": {"notes": ["The remaining notes are on the crystal's structure and ground state.", "Only some starts reach its moments, and DFT often gives such a metal moments that the real one lacks, so this one's may not be real.", "Against the structure on which the magnetic orders were first compared, the lowest one's relaxation strains the crystal by up to 1.4% and shifts atoms by up to 0.04 Å."]}, "run_times": {"this_property": ["Our DFT code, r²SCAN single point with Bader charges (28 atoms, 200 k-points, spin-polarised): 61 s on 16 vCPUs (AMD EPYC)."]}}